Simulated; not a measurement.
{"formula": "Sn2SbTe4", "space_group": "Cmmm", "property": "Mössbauer parameters", "of": {"nucleus": "121Sb"}, "method": {"name": "r²SCAN+rVV10", "program": "dft", "known_error": "In our tests its isomer shifts missed 16 measured ones by 0.5 mm/s on average, and its quadrupole couplings missed 83 measured ones of various elements, three of them Sb's, by 10% in the median."}, "notes": ["The parameters are for atoms at rest. Velocities are for the γ ray of 37.13 keV. The coupling is eQVzz, for the ground level's tabulated quadrupole moment Q of −543 mb (Stone, IAEA, INDC(NDS)-0833, 2021).", "The isomer shift is against InSb, from the density at the nucleus by a straight line that is fitted to the measured shifts of 16 sites. In our tests that line put InSb itself at +0.47 mm/s, and not at zero. How well it ranks similar crystals hasn't been tested.", "Spin–orbit coupling is left out, which can move the gradients at and beside Sn, Sb and Te. In our tests it moved some heavy elements' by next to nothing, and Bi's in Bi₂Se₃ by over half.", "Where the asymmetry is near 1, the signs and Vzz's axis say little."], "values": {"sites": {"Sb": {"isomer_shift_mm_per_s": -6.21, "quadrupole_coupling_mm_per_s": -1.22, "Vzz_1e21_V_per_m2": 2.78, "asymmetry": 0.96, "Vzz_axis": "along b (towards a neighbouring Te)"}}}, "structure": {"cell": {"a": 8.859, "b": 12.133, "c": 4.299}, "sites": [["Sn", "4e", 0.25, 0.25, 0], ["Sb", "2c", 0.5, 0, 0.5], ["Te", "4g", 0.249, 0, 0], ["Te", "4j", 0, 0.2445, 0.5]], "relaxed_in": "r²SCAN+rVV10", "starting_structure": "a calculated one from the Alexandria database"}, "ground_state": {"method": "r²SCAN+rVV10", "program": "dft", "energy_above_hull_meV_per_atom": 34, "magnetic_order": "none"}, "notes_on_the_results": {"notes": ["By Löwdin's projections, Sb's valence shell holds 1.94 s and 2.71 p electrons, of which the p orbital along the axis of Vzz holds 0.89 electrons, and the two across it 0.91 each on average. These counts move charge from anions to cations, so they compare only between sites with like neighbours, and to about 0.03 electron. In our tests an imbalance of under 0.2 electron followed the gradient poorly. In a few test crystals an s electron was worth about −19 mm/s of shift, and a p electron +1."]}, "run_times": {"this_property": ["r²SCAN+rVV10 single point with electric field gradients, 2 runs (7 atoms): 14 s (784 k-points) and 19 s (1,920 k-points) on 16 vCPUs (AMD EPYC).", "r²SCAN+rVV10 single point (7 atoms, 384 k-points): 40 s on 4 vCPUs (AMD EPYC).", "Together these used 11 vCPU-minutes."]}}